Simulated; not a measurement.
{"formula": "BiSb3Te6", "space_group": "Cm", "property": "quasiparticle band gap", "method": {"name": "G₀W₀ from r²SCAN, without phonons or spin–orbit coupling", "program": "dft", "known_error": "In our tests on nine simple compounds of Tl, Pb or Bi, G₀W₀ from r²SCAN was 0.7 eV too wide on average without spin–orbit coupling."}, "notes": ["Spin–orbit coupling on Bi, Sb and Te can narrow the gap by tenths of an eV or more where their p or d states form a band edge, above all a degenerate one.", "The DFT code gives the quasiparticle levels, and our own scripts extrapolate them in plane waves and k-points and interpolate them onto a denser mesh of k-points.", "The remaining notes are on the crystal's structure and ground state.", "The ground state's two gaps alone don't show whether spin–orbit coupling has inverted the bands."], "caution": "Some of these results are doubtful; see the notes after them.", "structure": {"cell": {"a": 20.88, "b": 4.313, "c": 7.473, "beta": 96.87}, "sites": [["Bi", "2a", 0, 0, 0], ["Sb", "2a", 0.1931, 0, 0.3981], ["Sb", "2a", 0.4961, 0, 0.5022], ["Sb", "2a", 0.6881, 0, 0.8981], ["Te", "2a", 0.095, 0, 0.6962], ["Te", "2a", 0.2715, 0, 0.0896], ["Te", "2a", 0.4147, 0, 0.7988], ["Te", "2a", 0.5965, 0, 0.2028], ["Te", "2a", 0.7718, 0, 0.5937], ["Te", "2a", 0.9153, 0, 0.3132]], "relaxed_in": "r²SCAN+rVV10", "starting_structure": "a calculated one from the Alexandria database"}, "values": {"band_gap_eV": 0.54, "gap_type": "direct", "valence_top_at": "Γ", "conduction_bottom_at": "Γ", "least_direct_gap_eV": 0.54, "numerical_error_eV": 0.06, "quasiparticle_weight_at_valence_top": 0.75, "quasiparticle_weight_at_conduction_bottom": 0.76, "gap_between_the_same_states_in_r²SCAN_eV": 0.38, "gap_between_the_same_states_with_bare_exchange_eV": 3.8, "band_gap_with_spin_orbit_eV": null}, "measured": ["Measured on Bi(SbTe2)3 (alloy, R-3m): band gap 0.17 eV (FTIR absorption edge)."], "ground_state": {"method": "r²SCAN+rVV10", "program": "dft", "energy_above_hull_meV_per_atom": 0, "band_gap_eV": 0.37, "band_gap_with_spin_orbit_eV": 0.08, "magnetic_order": "none"}, "notes_on_the_results": {"notes": ["G₀W₀ starts from r²SCAN without rVV10, whose gap on this structure is 0.38 eV.", "On 25 k-points, with the screening and the empty bands cut off at 100 eV, G₀W₀'s gap is an unconverged 0.45 eV. Extrapolating the mesh, from 12 and 25 points, changes that by +0.02 eV. Extrapolating the basis, by runs with harder PAW files and cutoffs of up to 260 eV on a coarser mesh, and by a remainder that is fitted to higher cutoffs in small cells, changes it by +0.08 eV. The numerical error is about ±0.06 eV, mostly from the basis.", "The gap with spin–orbit coupling isn't given as a value. The coupling leaves r²SCAN with a least direct gap of 0.14 eV, too narrow to rule out an inversion of the bands. Adding its shifts all the same would leave 0.23 eV, which may be far out. If the bands are inverted, the shifts go to the wrong states, and that figure is too wide by about twice r²SCAN's inverted gap."]}, "run_times": {"this_property": ["G₀W₀@r²SCAN quasiparticle energies with their ground state, 3 runs (10 atoms): from 27 s (12 k-points, 837 bands, 100 eV screening cutoff) to 58 s (25 k-points, 837 bands, 100 eV screening cutoff) on 16 vCPUs (AMD EPYC), summing to 1.9 min.", "G₀W₀@r²SCAN quasiparticle energies with their ground state, 2 runs (10 atoms, 4 k-points): 23 s (837 bands, 100 eV screening cutoff) and 35 s (907 bands, 105 eV screening cutoff) on 4 vCPUs (AMD EPYC).", "G₀W₀@r²SCAN quasiparticle energies with their ground state (10 atoms, 4 k-points, 3,271 bands, 260 eV screening cutoff): 38 s on 60 vCPUs (AMD EPYC).", "r²SCAN+rVV10 single point with band energies, 2 runs (10 atoms, 80 k-points): 16 s (bands at 2 k-points) and 24 s (bands at 9 k-points) on 4 vCPUs (AMD EPYC).", "r²SCAN single point, 2 runs (10 atoms): 8 s (36 k-points) and 26 s (135 k-points) on 4 vCPUs (AMD EPYC).", "r²SCAN single point with band energies (10 atoms, 80 k-points, bands at 130 k-points): 25 s on 16 vCPUs (AMD EPYC).", "r²SCAN single point with band energies, 4 runs (10 atoms): from 20 s (60 k-points, bands at 9 k-points) to 23 s (80 k-points, bands at 2 k-points) on 4 vCPUs (AMD EPYC), summing to 87 s.", "r²SCAN+SOC single point with band energies, 2 runs (10 atoms, 60 k-points): 28 s (bands at 9 k-points) and 2.8 min (with a search for the band edges over many further k-points) on 16 vCPUs (AMD EPYC).", "Together these used 2.4 vCPU-hours."]}}